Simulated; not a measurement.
{"formula": "LiMg6ScO8", "space_group": "P4/mmm", "property": "electric field gradients and quadrupole couplings", "method": {"name": "r²SCAN", "program": "dft", "known_error": "In our tests on 74 crystals, 83 quadrupole couplings of various elements lay typically 10% from the measured ones, and within 25% four times in five, though small ones can be far off."}, "notes": ["The gradients are for atoms at rest. Vzz is the tensor's principal value of largest size. A coupling is the size of eQVzz/h, for the isotope's tabulated quadrupole moment Q (Stone, IAEA, INDC(NDS)-0833, 2021). A site's number counts its element's sites in the structure's order.", "The remaining notes are on the crystal's structure and ground state.", "The gap in r²SCAN is typically 20 to 30% too narrow, by our tests."], "values": {"sites": {"Li": {"Vzz_1e21_V_per_m2": 0.013, "asymmetry": 0.0, "isotope": "7Li", "quadrupole_coupling_size_MHz": 0.012, "highest_NQR_line_MHz": 0.006}, "Mg1": {"Vzz_1e21_V_per_m2": -0.92, "asymmetry": 0.0, "isotope": "25Mg", "quadrupole_coupling_size_MHz": 4.43, "highest_NQR_line_MHz": 1.33}, "Mg2": {"Vzz_1e21_V_per_m2": 0.88, "asymmetry": 0.0, "isotope": "25Mg", "quadrupole_coupling_size_MHz": 4.23, "highest_NQR_line_MHz": 1.27}, "Mg3": {"Vzz_1e21_V_per_m2": -0.68, "asymmetry": 0.06, "isotope": "25Mg", "quadrupole_coupling_size_MHz": 3.27, "highest_NQR_line_MHz": 0.98}, "Sc": {"Vzz_1e21_V_per_m2": 1.53, "asymmetry": 0.0, "Vzz_axis": "along c (towards a neighbouring O)", "isotope": "45Sc", "quadrupole_coupling_size_MHz": 8.14, "highest_NQR_line_MHz": 1.74}, "O1": {"Vzz_1e21_V_per_m2": -0.9, "asymmetry": 0.61, "isotope": "17O", "quadrupole_coupling_size_MHz": 0.558, "highest_NQR_line_MHz": 0.157}, "O2": {"Vzz_1e21_V_per_m2": 1.96, "asymmetry": 0.72, "isotope": "17O", "quadrupole_coupling_size_MHz": 1.21, "highest_NQR_line_MHz": 0.336}, "O3": {"Vzz_1e21_V_per_m2": -1.4, "asymmetry": 0.0, "isotope": "17O", "quadrupole_coupling_size_MHz": 0.866, "highest_NQR_line_MHz": 0.26}, "O4": {"Vzz_1e21_V_per_m2": -0.028, "asymmetry": 0.0, "isotope": "17O", "quadrupole_coupling_size_MHz": 0.017, "highest_NQR_line_MHz": 0.005}}}, "structure": {"cell": {"a": 4.202, "c": 8.53}, "sites": [["Li", "1a", 0, 0, 0], ["Mg", "1b", 0, 0, 0.5], ["Mg", "1d", 0.5, 0.5, 0.5], ["Mg", "4i", 0, 0.5, 0.252], ["Sc", "1c", 0.5, 0.5, 0], ["O", "2e", 0, 0.5, 0.5], ["O", "2f", 0, 0.5, 0], ["O", "2g", 0, 0, 0.2583], ["O", "2h", 0.5, 0.5, 0.2488]], "relaxed_in": "r²SCAN", "starting_structure": "a calculated one, made by putting other elements into a structure from the Materials Project or the Crystallography Open Database and relaxing it with the learned potential PET-OMat"}, "ground_state": {"method": "r²SCAN", "program": "dft", "energy_above_hull_meV_per_atom": 23, "magnetic_order": "none"}, "run_times": {"this_property": ["r²SCAN single point with electric field gradients (16 atoms, 294 k-points): 15 s on 4 vCPUs (Intel Xeon)."]}}